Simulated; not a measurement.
{"formula": "Y2Al", "space_group": "P6_3/mmc", "property": "plasma frequency and Fermi velocity", "method": {"name": "r²SCAN", "program": "The DFT code and BoltzTraP2 26.3.1", "known_error": "In our tests on 28 metals, its plasma frequencies missed the measured ones by 13% in the median and were mostly too high, most of all in the magnets Fe and FeSn, at 1.7 and 2.6 times the measured."}, "notes": ["These are the figures of the magnetic order that is given, and can change much with that order."], "caution": "Some of these results are doubtful; see the notes after them.", "values": {"plasma_frequency_eV": null, "rms_fermi_velocity_1e5_m_per_s": null, "resistivity_times_mean_free_path_1e-16_ohm_m2": null, "spin_polarisation_of_current_percent": null}, "structure": {"cell": {"a": 5.258, "c": 6.684}, "sites": [["Y", "2a", 0, 0, 0], ["Y", "2c", "1/3", "2/3", 0.25], ["Al", "2d", "1/3", "2/3", 0.75]], "relaxed_in": "r²SCAN", "starting_structure": "a calculated one from the Alexandria database"}, "ground_state": {"method": "r²SCAN", "program": "dft", "energy_above_hull_meV_per_atom": 14, "magnetic_order": "ferromagnetic", "kind_of_order_is_decided_in_this_method": false}, "notes_on_the_results": {"notes": ["The sums over the Fermi surface are at 300 K, without spin–orbit coupling. The plasma frequency is Drude's, unscreened. All electrons are taken to have one mean free path λ, which isn't calculated. Correlations that make electrons heavier are left out. The figures below failed a check, so they are only a guide, and aren't given as values.", "The plasma frequency is 2.55 eV in the ab plane and 3.27 along c, with a root mean square of 2.81. The root-mean-square velocity is 2.78 × 10⁵ m/s.", "The resistivity times λ is 23.4 × 10⁻¹⁶ Ω m² in the ab plane and 13.6 along c, with a harmonic mean of 18.9.", "The mean plasma frequency is 2.22 eV for the majority spin and 1.73 eV for the minority spin, which add in squares. In these sums the two spins have 0.81 and 0.24 states per eV and atom, with root-mean-square velocities of 2.49 and 3.58 × 10⁵ m/s. With one relaxation time, the current's spin polarisation is 25%, in favour of the majority spin.", "These figures fail our check of the slopes at some points, where the interpolated ones are about 7% too shallow.", "The remaining notes are on the crystal's structure and ground state.", "The crystal lies 14 meV per atom above another structure of this formula, one from the Materials Project in space group Pnma.", "The magnetic order is undecided, since the lowest states are too close to rank with confidence. DFT often gives a metal weak moments that the real one lacks, so this one's may not be real."]}, "run_times": {"this_property": ["r²SCAN single point with band energies, 25 runs (6 atoms, 800 k-points, spin-polarised): from 11 s (bands at 126 k-points) to 30 s (bands at 1,125 k-points) on 16 vCPUs, summing to 8.6 min.", "BoltzTraP2, band interpolation and Boltzmann transport, 5 runs (6 atoms, 9 bands): from 3 s (48 irreducible k-points) to 32 s (1,680 irreducible k-points) on 4 vCPUs (AMD EPYC), summing to 55 s.", "BoltzTraP2, band interpolation and Boltzmann transport, 2 runs (6 atoms, 9 bands): 3.0 min (4,500 irreducible k-points) and 16 min (12,432 irreducible k-points) on 32 vCPUs (AMD EPYC).", "Together these used 12 vCPU-hours."]}}